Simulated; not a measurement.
{"formula": "PbSe", "space_group": "Fm-3m", "property": "core-level binding energy in X-ray photoemission", "of": {"line": "Pb 4f7/2"}, "method": {"name": "HSE06 without the valence electrons' spin–orbit coupling, with a core electron taken out of one atom in a supercell of 32 atoms, and the valence electrons relaxed (ΔSCF)", "program": "dft", "known_error": "In our tests without moments, this calculation in HSE06 put 15 measured lines of elements past Ti too low by 0.4 to 2.8 eV, so only differences between one element's crystals should be set against measurements."}, "notes": ["The hole leaves the supercell charged. The DFT code adds 0.12 eV for its periodic images, with the electrons' permittivity of 17.6 that it gives in r²SCAN.", "Counted from the valence band's top, an energy tells as much of that top as of the atom's charge, and a spectrum that is counted from the Fermi level would lie higher.", "The energies are the calculation's own, with no measured line to set their scale. In the supercell, the DFT code's search for a lower state of the electrons was off. Satellites, vibrations and surfaces are left out.", "The remaining notes are on the crystal's structure and ground state.", "Without spin–orbit coupling, the gap in r²SCAN+rVV10 of a compound of Pb, Bi or Po can be far wider than the real one, as it is in PbTe and Bi₂Te₃.", "With spin–orbit coupling a gap in r²SCAN+rVV10 is usually too narrow, so it needn't be nearer the real one than the gap without."], "values": {"binding_energy_from_the_valence_band_top_eV": 136.01, "counted_from": "the valence band's top"}, "structure": {"cell": {"a": 6.14}, "sites": [["Pb", "4a", 0, 0, 0], ["Se", "4b", 0.5, 0.5, 0.5]], "relaxed_in": "r²SCAN+rVV10", "starting_structure": "a measured one from the Crystallography Open Database"}, "ground_state": {"method": "r²SCAN+rVV10", "program": "dft", "energy_above_hull_meV_per_atom": 0, "magnetic_order": "none"}, "notes_on_the_results": {"notes": ["The same calculation in plain r²SCAN gives 137.31 eV. Part of that difference is the core's own, and alike in all of the element's crystals.", "The remaining notes are on the crystal's structure and ground state.", "An estimate puts this formula's other structure higher. It rests on a stored DFT result in the DFT code's r²SCAN+rVV10."]}, "run_times": {"this_property": ["HSE06 single point (2 atoms, 128 k-points): 7 s on 16 vCPUs (AMD EPYC).", "r²SCAN DFPT permittivity and Born charges with their ground state (2 atoms, 8×8×8 k-mesh, 8×8×8 k-mesh for the density and further k-points of its own for the field's response): 22 s on 4 vCPUs (AMD EPYC).", "pydefect, image-charge correction: 1 s on 4 vCPUs (AMD EPYC).", "HSE06 ΔSCF core-level binding energy from a ground state and a spin-polarised core-hole run (32 atoms, 2×2×2 k-mesh): 9.1 min on 16 vCPUs (AMD EPYC).", "r²SCAN+rVV10 single point (2 atoms, 128 k-points): 6 s on 4 vCPUs (AMD EPYC).", "r²SCAN single point (2 atoms, 128 k-points): 4 s on 4 vCPUs (AMD EPYC).", "r²SCAN ΔSCF core-level binding energy from a ground state and a spin-polarised core-hole run (32 atoms, 2×2×2 k-mesh): 26 s on 16 vCPUs (AMD EPYC).", "Together these used 2.6 vCPU-hours."]}}